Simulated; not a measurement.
{"formula": "Fe3(PO4)2", "space_group": "P2_1/c", "property": "refractive index and optical absorption", "method": {"name": "r²SCAN+U by independent particles, moved to HSE06's gap, without excitons, local fields, phonons or spin–orbit coupling", "program": "dft", "known_error": "We have no test on magnets, and in our tests on 54 other crystals with direct gaps over 1.2 eV, it missed the refractive index measured below the gap by 3% on average."}, "notes": ["In a magnet one shift for all transitions is crude, and those within an ion's own shell, which colour many such crystals, are missing.", "The onsets share the error of HSE06's gap. In our tests on 44 magnetic insulators of 3d metals, HSE06 missed the measured gap, mostly an edge of absorption, by 0.7 eV on average, and was usually too wide.", "The remaining notes are on the crystal's structure and ground state.", "A real form can lie above another if it is made at high pressure or temperature. DFT can also misrank two forms, as r²SCAN puts rutile above anatase, and hcp Co above bcc.", "In our tests on oxides, the gap in r²SCAN with a U missed measured ones by 0.5 eV on average, and was about as often too wide as too narrow.", "r²SCAN+U can choose the wrong magnetic order, or give one to a crystal that really has none."], "caution": "The crystal's structure or ground state is in some doubt; see the notes after the results.", "values": {"refractive_index_at_long_wavelengths": 1.75, "electronic_permittivity": 3.05, "refractive_index_at_589_nm": 1.77, "refractive_index_at_589_nm_by_polarisation": {"at 34° from a": 1.76, "at 6° from b": 1.77, "at 24° from c": 1.77}, "birefringence_at_long_wavelengths": 0.011, "birefringence_at_589_nm": 0.012, "abbe_number": 48, "onset_of_direct_absorption_at_1_per_μm_eV": 4.29, "onset_above_band_gap_eV": 0.5, "onset_of_direct_absorption_at_10_per_μm_eV": 5.91, "direct_absorption_at_589_nm_per_μm": 0, "efficiency_of_an_ideal_solar_cell_0.5_μm_thick_by_direct_absorption_percent": 0.0}, "measured": ["Measured on Fe3(PO4)2 (sarcopside, P21/c): refractive index 1.73 (at 589 nm, greatest principal value, natural mineral).", "Measured on Fe3(PO4)2 (sarcopside, P21/c): refractive index 1.675 (at 589 nm, least principal value, natural mineral)."], "structure": {"cell": {"a": 8.893, "b": 11.179, "c": 6.181, "beta": 99.75}, "sites": [["Fe", "4e", 0.0717, 0.1169, 0.1283], ["Fe", "4e", 0.2749, 0.0859, 0.6677], ["Fe", "4e", 0.3621, 0.6931, 0.6179], ["P", "4e", 0.0939, 0.6348, 0.891], ["P", "4e", 0.3966, 0.0877, 0.1946], ["O", "4e", 0.0561, 0.2057, 0.6079], ["O", "4e", 0.0746, 0.5617, 0.6746], ["O", "4e", 0.1317, 0.5607, 0.0982], ["O", "4e", 0.2254, 0.7235, 0.8739], ["O", "4e", 0.2747, 0.0878, 0.9832], ["O", "4e", 0.3023, 0.126, 0.3704], ["O", "4e", 0.4663, 0.5385, 0.7378], ["O", "4e", 0.479, 0.6791, 0.3257]], "relaxed_in": "r²SCAN+U (U = 2.5 eV on Fe)", "starting_structure": "a measured one from the Crystallography Open Database"}, "ground_state": {"method": "r²SCAN+U", "program": "dft", "energy_above_hull_meV_per_atom": 15, "magnetic_order": "ferrimagnetic"}, "notes_on_the_results": {"notes": ["Every transition is moved up by 0.71 eV, which makes the least direct gap 3.82 eV, as in HSE06. The band gap in HSE06 is 3.80 eV, and without phonons nothing is absorbed between the two.", "The transition across r²SCAN+U's least direct gap, at Γ, is weak: its Kane energy 2|p|²/m is 0.02 eV, as a mean over polarisations. That is summed over the 3 transitions within about 0.03 eV of the lowest. The first transition at that point whose mean Kane energy is 1 eV or more lies 2.55 eV higher.", "Direct absorption that is under 1 per μm, but can still matter in a thick piece, begins at the least direct gap of 3.82 eV.", "Some polarisation reaches 1 per μm at 4.26 eV, and at 4.38 eV all of them do, a spread of 0.12 eV. The first polarisation lies at 26° from a and the last perpendicular to the ab plane, 88° apart. In between, the strongest absorption falls back to 1.6 per μm, at 4.32 eV.", "Up to 11 eV, the mean ε₂, smoothed by 0.1 eV, has a peak of 0.14 at 4.4 eV.", "The remaining notes are on the crystal's structure and ground state.", "The crystal lies 15 meV per atom above another structure of this formula, a measured one (COD 9017503) in space group P2_1/c too but with its atoms arranged differently.", "Its opposed Fe moments are equal, as in an antiferromagnet, and it counts as ferrimagnetic only because no symmetry relates their sites."]}, "run_times": {"this_property": ["HSE06 single point with band energies (52 atoms, 12 k-points, bands at 7 k-points, spin-polarised): 1.8 min on 32 vCPUs (AMD EPYC).", "r²SCAN+U single point with independent-particle optics (52 atoms, 72 k-points, 36-point k-mesh for the optics, 410 bands, k·p interpolation between the k-points, spin-polarised): 3.8 min on 16 vCPUs (AMD EPYC).", "r²SCAN+U single point with independent-particle optics (52 atoms, 72 k-points, 1 k-point for the optics, 137 empty bands, spin-polarised): 8.4 min on 16 vCPUs (AMD EPYC).", "Together these used 4.2 vCPU-hours."]}}